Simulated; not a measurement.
{"material": "amorphous Ti₅₇Nb₄₃ oxide", "nominal_atomic_percent": {"Nb": 13.37, "O": 68.9, "Ti": 17.73}, "how_its_cells_were_made": "The learned potential PET-MAD-S 1.6 cooled 6 melts of about 102 atoms (starting temperature 3200 to 3800 K) at 71 to 84 K/ps, with its pressure corrected to DFT's, to 45% of their starting temperature, and then to 300 K in a few ps. VASP, in r²SCAN+rVV10 without spin, then relaxed each glass's atoms and volume at 0 K. Springs kept the hot anions from pairing. So fast a quench leaves more disorder than a real glass has, and the composition may really crystallise or unmix.", "cell": "Number 1 of 6. One cell's values scatter about the glass's.", "atoms_in_the_cell": {"Nb": 14, "O": 71, "Ti": 18}, "structure": {"method": "A learned potential's quench, last relaxed in r²SCAN+rVV10 by our DFT code.", "cubic_cell_side_angstrom": 11.007, "positions_angstrom": {"Nb": [[7.24, 1.3, 0.87], [8.74, 7.05, 3.14], [5.61, 3.64, 7.09], [2.38, 7.97, 3.28], [4.76, 3.8, 10.76], [4.32, 9.92, 0.68], [1.73, 0.68, 9.96], [9.74, 1.85, 8.34], [7.18, 0.26, 6.4], [4.55, 3.18, 2.82], [0.47, 4.11, 6.7], [10.39, 9.56, 5.42], [0.7, 1.45, 1.83], [10.97, 9.25, 8.6]], "O": [[0.15, 3.26, 8.63], [4.96, 3.45, 8.84], [8.06, 1.36, 5.04], [4.02, 8.77, 10.12], [8.63, 2.73, 9.44], [3.1, 0.22, 5.59], [8.24, 5.92, 4.66], [4.01, 2.88, 6.29], [6.94, 9.68, 7.51], [6.93, 0.51, 2.5], [7.32, 4.47, 8.04], [1.13, 8.99, 4.56], [1.32, 2.31, 6.52], [2.59, 7.56, 6.68], [2.95, 0.15, 0.3], [9.87, 7.99, 4.21], [2.78, 3.8, 3.33], [6.99, 4.05, 5.71], [9.75, 2.75, 6.62], [9.35, 7.8, 1.16], [8.75, 3.49, 3.68], [4.29, 2.46, 1.05], [3.45, 9.64, 7.64], [1.87, 5.1, 5.66], [1.32, 6.4, 3.17], [4.55, 4.95, 1.38], [0.82, 9.88, 6.87], [6.5, 3.12, 2.52], [0.04, 3.72, 4.77], [9.77, 5.61, 2.32], [0.33, 5.5, 10.71], [3.57, 9.09, 4.55], [7.68, 7.01, 7.14], [6.02, 10.54, 4.91], [0.46, 3.6, 2.08], [3.82, 6.71, 8.82], [9.68, 8.8, 7.14], [4.7, 10.11, 2.51], [2.03, 0.93, 2.79], [1.78, 4.92, 8.12], [10.94, 0.43, 9.04], [4.0, 6.98, 3.36], [6.16, 1.65, 7.05], [0.09, 10.87, 0.78], [6.55, 2.9, 10.84], [4.55, 1.65, 3.84], [1.65, 9.77, 9.58], [8.25, 10.88, 0.08], [2.81, 1.36, 8.66], [8.73, 0.5, 7.55], [7.08, 5.87, 2.47], [0.93, 7.7, 8.7], [10.31, 1.65, 3.04], [2.49, 8.74, 1.69], [9.17, 10.1, 2.51], [1.12, 2.26, 10.92], [5.66, 11.0, 0.15], [10.02, 5.33, 6.89], [5.22, 4.74, 3.88], [4.73, 5.31, 6.72], [8.43, 9.88, 5.19], [8.77, 4.46, 0.51], [10.53, 0.36, 5.16], [9.43, 8.97, 9.66], [8.89, 2.13, 1.12], [8.68, 6.05, 9.76], [6.67, 7.98, 9.52], [7.25, 8.36, 3.09], [2.94, 4.19, 10.39], [5.23, 7.68, 0.94], [6.0, 5.39, 10.32]], "Ti": [[4.4, 10.84, 4.14], [7.59, 10.07, 3.53], [5.27, 6.38, 2.26], [7.03, 4.45, 3.8], [9.54, 9.81, 0.79], [7.69, 4.46, 9.91], [3.04, 5.85, 7.04], [9.69, 6.11, 0.28], [2.82, 8.35, 8.7], [7.96, 8.42, 8.24], [2.89, 1.62, 6.78], [1.23, 4.19, 9.87], [9.58, 3.6, 2.08], [9.69, 2.07, 4.79], [2.52, 9.41, 6.03], [5.23, 7.19, 10.09], [1.27, 4.62, 3.65], [8.21, 5.42, 6.55]]}}, "density": {"method": "The volume that VASP's r²SCAN+rVV10 gave after the learned potential's quench.", "known_error": "It was 4% from the measured density (root mean square) in 45 oxide glasses and dense films.", "g_per_cm3": 4.11}, "thermal_conductivity": {"method": "Calculated by the harmonic theory of Allen and Feldman, in r²SCAN+rVV10 without spin, by our plane-wave PAW DFT code. That relaxed the cell's atoms again at its volume, to 0.003 eV/Å, and found its force constants by perturbation theory, at 500 eV and Γ. They were interpolated to 4×4×4 wavevectors, with the long-ranged forces of the Born charges. A mode's diffusivity sums its couplings to the others by the heat flux, and we gave that sum's delta function a Gaussian's standard deviation of 1.1 meV, which is four spacings of the lower half of the modes. The modes have Bose–Einstein statistics, and the structure is frozen at every temperature. Anharmonicity, the long free paths of sound waves, any electrons' heat and a film's interfaces are left out.", "known_error": "It usually reads low, and it failed its check on films. For about 55 bulk oxide glasses at room temperature, it gave a median 0.8 of the measured value, and 0.65 to 1.1 for eight in ten. About a quarter of those were measured as diffusivities, which we multiplied by our own heat capacities. For 19 oxide and nitride films the median was 0.8 too, but that range was 0.5 to 1.6, and it predicted the changes between one laboratory's films no better than assuming none. In–Zn and In–Ga–Zn oxides read 0.45 to 0.75, and no oxide of Hf or Zr could be checked. Other temperatures are nearly unchecked, and the cold values can be much lower still, as Si₃N₄'s was at 100 K.", "cautions": ["Some of these results are doubtful; see the notes after them."], "at_300_k_w_per_m_k": 0.957, "along_x_y_and_z_at_300_k_w_per_m_k": [0.944, 0.928, 1.0], "by_temperature_w_per_m_k": {"100 K": 0.465, "150 K": 0.656, "200 K": 0.791, "250 K": 0.887, "300 K": 0.957, "400 K": 1.05, "500 K": 1.1, "600 K": 1.13}, "notes_on_the_results": {"cautions": ["In this cell, some interpolated modes away from Γ are imaginary, and are left out."]}}, "dielectric_response": {"method": "Perturbation theory in r²SCAN+rVV10 by our DFT code, on a shifted 2×2×2 mesh, with the ions' part from the harmonic modes at Γ. One soft mode can dominate that part in a cell.", "known_error": "These weren't themselves checked against measurements. In 356 oxide cells both constants were a median 2% above those of a method in VASP, whose static constant erred by about 25% against measured oxides. That one was 1.6 to 1.8 times too high for five of nine films with much La or Zr, and only 0.4 to 0.6 of the four highest measured constants, those of Nb₂O₅, SrTa₂O₆, LaLuO₃ and a bismuth borate.", "electronic_dielectric_constant": 5.01, "static_dielectric_constant": 27.0, "mean_born_charges_e": {"Nb": 6.4, "O": -2.6, "Ti": 5.27}}, "run_times": ["r²SCAN+rVV10 relaxation, perturbation theory with a field and Allen–Feldman sums in our DFT code (103 atoms): 708 s on 16 vCPUs (AMD EPYC)."]}